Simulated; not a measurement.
{"formula": "CaPdAs", "space_group": "Pnma", "property": "orbital make-up of the electronic states", "method": {"name": "r²SCAN, with Löwdin's projections of the states", "program": "our DFT code", "known_error": "In our tests on 61 crystals, our DFT code and VASP agreed within 0.05 eV on a centre and 1 point on a share nine times in ten, but another choice of orbitals often changes a share by 10 to 60% of itself, and typically moves a centre by 0.1 eV, or by 0.3 for an early metal's d and 0.7 for a metal's p."}, "notes": ["Our DFT code projects the states on free atoms' orbitals, made orthogonal by Löwdin's method, and our own script averages over energy, so counts and shares are approximate.", "A shell's centre is the mean energy of the middle 80% of its filled states, over all its element's atoms, and its marks are the means around their 10% and 90% points. Its count includes its share of the bonds, so a formally empty shell has one too.", "Energies are from the valence-band top, and states are counted down to −12 eV, or −17 for As 4s and As 4p. A shell may have gaps between its marks, so its centre is a mean and needn't be a level. Weight in a distant band can pull a mark far out, and the centre too.", "The shares of the highest filled and the lowest empty state are means over any states that are degenerate with them. Those within 0.3 eV can differ, since a flatter band nearby can outweigh that state.", "The rest of the states lies in shells that aren't named, such as most elements' outer s, or in no orbital, as between the atoms. Most metals' empty p shells aren't projected on, so their neighbours' counts and shares take in part of that weight.", "The empty d shell of Ca is projected on for the shares, and not for the counts.", "The d shell of Ca is wide enough to take in part of the neighbours' states, so its weight in the filled states can be too high."], "caution": "The crystal's structure or ground state is in some doubt; see the notes after the results.", "structure": {"cell": {"a": 7.166, "b": 8.644, "c": 16.674}, "sites": [["Ca", "8d", 0.234, 0.0082, 0.1882], ["Ca", "8d", 0.2487, 0.0205, 0.4385], ["Pd", "4c", 0.3917, 0.25, 0.3079], ["Pd", "4c", 0.3948, 0.25, 0.8328], ["Pd", "4c", 0.4055, 0.25, 0.039], ["Pd", "4c", 0.4836, 0.25, 0.5704], ["As", "4c", 0.0502, 0.25, 0.3223], ["As", "4c", 0.0714, 0.25, 0.7905], ["As", "4c", 0.0763, 0.25, 0.0706], ["As", "4c", 0.1409, 0.25, 0.5664]], "relaxed_in": "r²SCAN", "starting_structure": "a calculated one from the Materials Project"}, "values": {"filled_shells": {"Pd 4d": {"electrons_per_atom": 9.4, "centre_eV": -3.12, "lower_mark_eV": -4.7, "upper_mark_eV": -1.5}, "As 4s": {"electrons_per_atom": 1.7, "centre_eV": -11.02, "lower_mark_eV": -11.5, "upper_mark_eV": -7.2}, "As 4p": {"electrons_per_atom": 4.3, "centre_eV": -2.71, "lower_mark_eV": -5.0, "upper_mark_eV": -0.4}}, "shares_within_0.3_eV_of_the_valence_band_top_percent": {"As 4p": 49, "Pd 4d": 31, "Ca 3d": 16, "As 4s": 1, "the rest": 4}, "shares_within_0.3_eV_of_the_conduction_band_bottom_percent": {"As 4p": 34, "Pd 4d": 31, "Ca 3d": 15, "As 4s": 8, "the rest": 13}, "shares_of_the_highest_filled_state_percent": {"As 4p": 50, "Pd 4d": 28, "Ca 3d": 14, "As 4s": 1, "the rest": 7}, "shares_of_the_lowest_empty_state_percent": {"Pd 4d": 36, "As 4p": 31, "Ca 3d": 11, "As 4s": 10, "the rest": 12}}, "ground_state": {"method": "r²SCAN", "program": "our DFT code", "energy_above_hull_meV_per_atom": 0, "magnetic_order": "none"}, "notes_on_the_results": {"notes": ["The remaining notes are on the crystal's structure and ground state.", "In r²SCAN, a gap as narrow as this crystal's is often half the real one, or less."]}, "run_times": {"this_property": ["Our DFT code, r²SCAN single point with density of states, 2 runs (48 atoms, 48 k-points, 224-point k-mesh for the density of states): 6.7 to 6.8 min each on 16 vCPUs (AMD EPYC).", "Of these, the runs added for the analysis of the shells (methods run: r²SCAN) used 1.8 vCPU-hours.", "Of these, the runs added for the analysis of the band edges (methods run: r²SCAN) used 1.8 vCPU-hours.", "A calculation may also rest on runs that weren't added for it."]}}